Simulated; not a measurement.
{"formula": "Bi12SnO20", "space_group": "I23", "property": "core-level binding energy in X-ray photoemission", "of": {"line": "Sn 3d5/2"}, "method": {"name": "HSE06 without the valence electrons' spin–orbit coupling, with a core electron taken out of one atom in a supercell of 33 atoms, and the valence electrons relaxed (ΔSCF)", "program": "dft", "known_error": "In our tests without moments, this calculation in HSE06 put 15 measured lines of elements past Ti too low by 0.4 to 2.8 eV, so only differences between one element's crystals should be set against measurements."}, "notes": ["The hole leaves the supercell charged. The DFT code adds 0.45 eV for its periodic images, with the electrons' permittivity of 5.7 that it gives in r²SCAN.", "Counted from the valence band's top, an energy tells as much of that top as of the atom's charge, and a spectrum that is counted from the Fermi level would lie higher.", "The energies are the calculation's own, with no measured line to set their scale. In the supercell, the DFT code's search for a lower state of the electrons was off. Satellites, vibrations and surfaces are left out.", "The remaining notes are on the crystal's structure and ground state.", "With spin–orbit coupling a gap in r²SCAN is usually too narrow, so it needn't be nearer the real one than the gap without."], "caution": "The crystal's structure or ground state is in some doubt; see the notes after the results.", "structure": {"cell": {"a": 10.26}, "sites": [["Bi", "24f", 0.0153, 0.1767, 0.3198], ["Sn", "2a", 0, 0, 0], ["O", "8c", 0.1888, 0.1888, 0.1888], ["O", "8c", 0.3894, 0.3894, 0.3894], ["O", "24f", 0.0119, 0.3661, 0.7455]], "relaxed_in": "r²SCAN", "starting_structure": "a calculated one from the Materials Cloud three-dimensional crystals database, as copied in the data set Massive Atomic Diversity"}, "values": {"binding_energy_from_the_valence_band_top_eV": 481.43, "counted_from": "the valence band's top"}, "ground_state": {"method": "r²SCAN", "program": "dft", "energy_above_hull_meV_per_atom": 16, "magnetic_order": "none"}, "notes_on_the_results": {"notes": ["The same calculation in plain r²SCAN gives 484.38 eV. Part of that difference is the core's own, and alike in all of the element's crystals.", "The remaining notes are on the crystal's structure and ground state.", "The ground state's band edges weren't searched for again with spin–orbit coupling, so its gap with that may be too wide.", "Without spin–orbit coupling, a wide gap in r²SCAN of an oxide of Bi is typically within about 10% of the measured edge of absorption."]}, "run_times": {"this_property": ["HSE06 single point (33 atoms, 2×2×2 k-mesh): 35 s on 16 vCPUs (AMD EPYC).", "r²SCAN DFPT permittivity and Born charges with their ground state (33 atoms, 32 k-points, 32-point k-mesh for the density and further k-points of its own for the field's response): 36 s on 16 vCPUs (AMD EPYC).", "pydefect, image-charge correction: 1 s on 4 vCPUs (AMD EPYC).", "HSE06 ΔSCF core-level binding energy from a ground state and a spin-polarised core-hole run (33 atoms, 2×2×2 k-mesh): 1.9 min on 16 vCPUs (AMD EPYC).", "r²SCAN single point (33 atoms, 2×2×2 k-mesh): 12 s on 4 vCPUs (AMD EPYC).", "r²SCAN ΔSCF core-level binding energy from a ground state and a spin-polarised core-hole run (33 atoms, 2×2×2 k-mesh): 14 s on 16 vCPUs (AMD EPYC).", "Together these used 53 vCPU-minutes."]}}